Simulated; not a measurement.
{"material": "amorphous SiO₂/largely crystalline HfO₂ with an oxide layer of 75% Ca and 25% W", "family": "dipole layers between amorphous silica and largely crystalline hafnia", "design": {"dopant": "W", "codopant": "Ca", "share": 75}, "added_cations_1e14_per_cm2": {"Ca": 5.44, "W": 1.81}, "method": "Learned potentials made this structure. NEP89 quenched the two films, and PET-MAD relaxed them, and then, with every mass set to 25 u, melted the middle of the stack at 5000 K, held it at 3200 K for 4.5 ps, cooled it to 1400 K in 9 ps and then to 100 K, and relaxed it. r²SCAN at 500 eV (PAW, Γ point, dipole correction) then relaxed it for up to 12 steps, towards 0.12 eV/Å. Atoms tagged 0 stayed where the potentials put them, and those tagged 2 moved as one body. The undoped stacks' and crystalline oxides' values were calculated beforehand in the DFT code, with the same PAW files. A threshold shift is the vacuum step of a blank, which is the same stack with a layer of HfO₂, less this stack's.", "check_against_measurements": "This method missed its check: for six elements, differences between mean shifts were 0.32 V off, where 0.25 was allowed and predicting no change gives 0.44. That supports a large change's direction, and not its size. The other quantities are unchecked. No measured shift was compared for Ca. No measured shift was compared for W.", "limits": "There is no silicon channel, gate metal or fixed charge, and the layer was put at the interface by hand. The potentials have no explicit long-range electrostatics. PET-MAD's energies favour large dipoles more than r²SCAN's do, so it probably exaggerates differences between layers. The slab's free faces can set its gap. The melt's height is fixed by an assumed volume for each oxide, which the added thickness mostly repeats.", "note": "This is one small glass. Its step scatters from glass to glass by 0.6 to 1.2 V, depending on the layer, so only the mean of many is a prediction. A state's shares are as the DFT code divides it among the atoms, and another division would give other shares.", "zero_of_the_shifts": "The blank only adds HfO₂ to HfO₂, which should shift nothing, yet its vacuum step lies 0.26 ± 0.05 V from that of the stack with no layer, for an unknown cause. So the zero of these shifts is unsure by about that much, and those from the blank were mostly more negative than the measured ones.", "threshold_shift_of_all_cells_V": {"mean": -0.67, "standard_error": 0.084, "cells": 128, "mean_from_the_stack_with_no_layer": -0.406}, "r2SCAN": {"vacuum_step_hafnia_less_silica_eV": 0.174, "slab_gap_eV": 3.064, "highest_filled_state_shares": {"Si": 0.0, "O": 0.95, "Hf": 0.05, "Ca": 0.0, "W": 0.0}, "lowest_empty_state_shares": {"Si": 0.0, "O": 0.4, "Hf": 0.03, "Ca": 0.02, "W": 0.55}, "threshold_shift_V": -1.775, "largest_force_left_eV_per_angstrom": 0.107, "dopants": {"Ca": {"effective_coordination_number": 5.51, "oxygen_bond_angstrom": 2.414, "share_of_its_oxygens_on_Si": 0.19, "share_of_its_oxygens_on_Hf": 0.62}, "W": {"effective_coordination_number": 4.63, "oxygen_bond_angstrom": 1.851, "share_of_its_oxygens_on_Si": 0.0, "share_of_its_oxygens_on_Hf": 0.44}}, "Si_O_Si_bridges": 47, "oxygens_on_one_Si": 2, "O_O_bonds": 0}, "structure_from_the_learned_potentials": {"cell_angstrom": [10.5, 10.5, 29.0], "elements": "Si Si Si Si O Si O O O O O O O O Si O Si O O O O Si Si O Si O Si Si O Si O Si O O Si O O Si Si O Si O O O Si O Si O O O O O O O O Si O O O Si O O O O O O Si O O O Si O O O O Hf Hf Hf O O Hf O Hf O Hf O O Hf O O Hf Hf O O Hf Hf O O Hf Hf O O O O Hf O O Hf O Hf O O Hf O O O O O O O Hf O O O O Hf Hf O O O O O Hf Hf O O O O O O O O Hf Hf O Ca Ca O W O Ca Ca O O W O O O O O O Ca Ca O", "tags": "10110101010010101001100110010000001010010001110011011111001011010101111012222222211112211112212111111122111221212121221211121121221112221212222211111111111111111111", "positions_angstrom": [[5.321, 10.224, 11.689], [0.029, 0.477, 6.186], [5.468, 2.726, 12.099], [1.282, 1.209, 9.806], [0.359, 4.674, 5.546], [9.2, 2.504, 10.874], [9.82, 3.483, 7.568], [8.69, 1.168, 11.692], [0.684, 6.24, 7.756], [6.863, 9.656, 11.766], [0.181, 1.954, 5.534], [3.672, 9.9, 7.838], [10.355, 7.545, 10.011], [10.15, 7.222, 5.557], [4.63, 3.874, 9.482], [7.643, 7.976, 5.635], [10.314, 6.167, 9.1], [6.54, 6.491, 7.433], [8.519, 3.264, 5.266], [4.905, 10.337, 10.116], [1.413, 8.545, 12.195], [5.299, 6.483, 8.445], [2.772, 0.63, 7.236], [3.944, 3.196, 12.522], [8.352, 10.06, 11.347], [7.267, 3.893, 7.488], [9.726, 9.904, 8.706], [2.699, 3.201, 11.507], [4.418, 3.445, 7.937], [9.18, 8.419, 6.062], [9.658, 9.838, 5.386], [4.358, 3.107, 6.367], [4.987, 6.878, 5.355], [2.139, 1.494, 8.464], [0.25, 4.846, 11.696], [1.559, 10.446, 6.394], [4.174, 9.3, 12.385], [0.732, 6.16, 6.126], [6.57, 6.749, 5.845], [5.262, 8.008, 8.99], [3.713, 6.039, 6.017], [9.44, 8.628, 7.681], [3.912, 6.239, 7.621], [5.491, 2.898, 10.45], [4.174, 9.178, 9.238], [3.319, 6.807, 12.566], [8.556, 4.02, 8.443], [9.779, 0.637, 7.63], [5.451, 1.14, 12.408], [10.415, 6.339, 12.316], [2.232, 6.563, 5.624], [0.013, 2.175, 10.024], [5.379, 5.331, 9.563], [9.428, 8.999, 12.052], [8.225, 3.168, 9.78], [0.044, 7.854, 11.606], [7.074, 5.351, 5.195], [8.817, 5.601, 8.766], [9.559, 3.708, 11.971], [9.993, 3.36, 5.957], [0.436, 5.049, 10.11], [2.198, 1.66, 11.103], [3.708, 4.437, 5.669], [0.604, 10.2, 9.624], [3.584, 1.677, 6.278], [1.565, 4.109, 12.268], [7.146, 3.866, 5.863], [3.136, 3.944, 10.133], [3.057, 8.453, 10.205], [8.496, 9.947, 9.739], [3.068, 8.19, 11.85], [5.812, 2.971, 5.633], [0.134, 4.093, 15.378], [0.692, 6.602, 23.752], [7.696, 6.602, 23.745], [4.195, 10.483, 22.275], [5.944, 2.648, 23.375], [7.695, 10.485, 22.276], [5.945, 4.118, 21.982], [9.447, 6.646, 21.79], [9.444, 2.647, 23.382], [5.486, 4.878, 17.655], [5.678, 1.504, 19.552], [5.047, 9.031, 17.607], [9.774, 5.716, 15.903], [5.946, 6.646, 21.79], [9.446, 4.118, 21.991], [2.445, 4.154, 19.479], [7.648, 1.927, 15.829], [5.225, 1.447, 17.548], [2.436, 0.909, 19.64], [7.695, 5.233, 22.272], [7.691, 3.795, 23.802], [0.701, 5.174, 20.117], [0.695, 5.235, 22.278], [4.01, 0.02, 16.442], [4.23, 0.1, 20.18], [9.52, 5.522, 17.842], [5.04, 6.89, 17.186], [1.694, 8.361, 17.074], [3.792, 2.561, 19.529], [8.004, 5.361, 20.161], [2.442, 1.398, 21.793], [2.444, 9.371, 21.991], [9.684, 6.477, 19.557], [0.689, 7.217, 15.57], [7.127, 7.697, 13.645], [0.693, 10.485, 22.278], [5.947, 1.395, 21.792], [6.081, 5.022, 19.568], [2.441, 6.649, 21.794], [8.002, 10.068, 17.59], [4.195, 5.234, 22.274], [2.553, 9.364, 15.517], [4.196, 6.6, 23.748], [7.128, 0.038, 19.943], [9.444, 9.37, 21.986], [4.196, 3.793, 23.801], [3.079, 6.921, 17.157], [5.946, 9.367, 21.986], [4.297, 3.35, 16.701], [6.854, 3.099, 19.478], [10.472, 9.594, 16.82], [0.694, 1.352, 23.753], [5.149, 7.262, 15.22], [9.882, 9.68, 18.73], [2.445, 2.647, 23.378], [1.214, 2.553, 19.236], [7.693, 9.044, 23.803], [0.692, 9.045, 23.803], [0.613, 0.023, 20.104], [8.591, 8.231, 19.384], [6.764, 8.92, 18.736], [2.444, 7.897, 23.379], [4.195, 9.042, 23.802], [0.695, 3.795, 23.805], [7.162, 7.745, 16.685], [7.695, 1.352, 23.752], [4.148, 5.124, 20.156], [4.194, 1.351, 23.747], [2.445, 4.12, 21.989], [9.444, 1.398, 21.796], [5.945, 7.896, 23.375], [9.444, 7.896, 23.376], [8.167, 5.271, 14.9], [1.064, 2.487, 16.635], [8.637, 3.214, 14.161], [9.653, 1.42, 17.804], [8.807, 0.702, 16.269], [10.147, 1.138, 15.076], [0.412, 9.463, 14.494], [6.135, 5.512, 13.94], [6.037, 7.031, 19.001], [2.511, 10.254, 17.965], [6.706, 8.573, 15.089], [3.186, 1.81, 15.959], [6.607, 3.506, 12.884], [5.517, 9.954, 15.05], [0.547, 7.962, 18.786], [8.285, 9.697, 15.058], [2.644, 4.12, 17.504], [9.341, 2.871, 19.774], [2.864, 6.162, 14.688], [4.405, 4.53, 15.181]]}, "structure_after_r2SCAN": {"cell_angstrom": [10.5, 10.5, 29.0], "elements": "Si Si Si Si O Si O O O O O O O O Si O Si O O O O Si Si O Si O Si Si O Si O Si O O Si O O Si Si O Si O O O Si O Si O O O O O O O O Si O O O Si O O O O O O Si O O O Si O O O O Hf Hf Hf O O Hf O Hf O Hf O O Hf O O Hf Hf O O Hf Hf O O Hf Hf O O O O Hf O O Hf O Hf O O Hf O O O O O O O Hf O O O O Hf Hf O O O O O Hf Hf O O O O O O O O Hf Hf O Ca Ca O W O Ca Ca O O W O O O O O O Ca Ca O", "tags": "10110101010010101001100110010000001010010001110011011111001011010101111012222222211112211112212111111122111221212121221211121121221112221212222211111111111111111111", "positions_angstrom": [[5.284, 10.189, 11.657], [0.029, 0.477, 6.186], [5.42, 2.676, 12.025], [1.269, 1.199, 9.798], [0.359, 4.674, 5.546], [9.178, 2.486, 10.861], [9.82, 3.483, 7.568], [8.661, 1.15, 11.67], [0.684, 6.24, 7.756], [6.83, 9.639, 11.711], [0.181, 1.954, 5.534], [3.672, 9.9, 7.838], [10.328, 7.536, 9.983], [10.15, 7.222, 5.557], [4.591, 3.875, 9.475], [7.643, 7.976, 5.635], [10.315, 6.15, 9.099], [6.54, 6.491, 7.433], [8.519, 3.264, 5.266], [4.884, 10.335, 10.085], [1.384, 8.524, 12.112], [5.299, 6.483, 8.445], [2.772, 0.63, 7.236], [3.919, 3.166, 12.47], [8.319, 10.048, 11.327], [7.267, 3.893, 7.488], [9.726, 9.904, 8.706], [2.661, 3.191, 11.487], [4.418, 3.445, 7.937], [9.18, 8.419, 6.062], [9.658, 9.838, 5.386], [4.358, 3.107, 6.367], [4.987, 6.878, 5.355], [2.139, 1.494, 8.464], [0.214, 4.823, 11.692], [1.559, 10.446, 6.394], [4.127, 9.253, 12.301], [0.732, 6.16, 6.126], [6.57, 6.749, 5.845], [5.268, 8.005, 8.99], [3.713, 6.039, 6.017], [9.44, 8.628, 7.681], [3.912, 6.239, 7.621], [5.435, 2.838, 10.38], [4.168, 9.17, 9.218], [3.261, 6.741, 12.399], [8.556, 4.02, 8.443], [9.779, 0.637, 7.63], [5.41, 1.103, 12.373], [10.376, 6.323, 12.291], [2.232, 6.563, 5.624], [-0.009, 2.152, 10.012], [5.362, 5.323, 9.558], [9.397, 8.978, 12.025], [8.212, 3.147, 9.759], [0.012, 7.828, 11.576], [7.074, 5.351, 5.195], [8.817, 5.601, 8.766], [9.521, 3.694, 11.943], [9.993, 3.36, 5.957], [0.423, 5.03, 10.104], [2.177, 1.644, 11.092], [3.708, 4.437, 5.669], [0.604, 10.187, 9.608], [3.584, 1.677, 6.278], [1.528, 4.084, 12.258], [7.146, 3.866, 5.863], [3.095, 3.946, 10.113], [3.013, 8.446, 10.12], [8.489, 9.946, 9.721], [3.022, 8.154, 11.756], [5.812, 2.971, 5.633], [-0.146, 4.085, 15.221], [0.351, 6.484, 23.531], [7.354, 6.483, 23.524], [3.854, 10.364, 22.054], [5.603, 2.529, 23.154], [7.353, 10.366, 22.055], [5.603, 4.0, 21.761], [9.106, 6.528, 21.568], [9.102, 2.529, 23.161], [5.168, 4.805, 17.451], [5.342, 1.427, 19.363], [4.742, 8.945, 17.389], [9.484, 5.71, 15.728], [5.605, 6.527, 21.568], [9.104, 4.0, 21.77], [2.116, 4.055, 19.284], [7.32, 1.827, 15.622], [4.895, 1.38, 17.347], [2.114, 0.814, 19.442], [7.354, 5.114, 22.051], [7.349, 3.677, 23.581], [0.348, 5.046, 19.893], [0.354, 5.116, 22.057], [3.717, -0.042, 16.239], [3.91, -0.016, 19.955], [9.173, 5.456, 17.639], [4.725, 6.816, 16.983], [1.395, 8.32, 16.93], [3.464, 2.458, 19.376], [7.683, 5.252, 19.939], [2.1, 1.28, 21.572], [2.102, 9.252, 21.77], [9.34, 6.386, 19.361], [0.374, 7.227, 15.401], [6.822, 7.633, 13.447], [0.351, 10.367, 22.057], [5.605, 1.277, 21.571], [5.749, 4.953, 19.365], [2.1, 6.531, 21.573], [7.672, 9.97, 17.379], [3.853, 5.115, 22.052], [2.265, 9.281, 15.325], [3.855, 6.481, 23.527], [6.83, -0.039, 19.739], [9.102, 9.251, 21.765], [3.854, 3.674, 23.58], [2.763, 6.863, 16.964], [5.604, 9.249, 21.764], [3.996, 3.292, 16.48], [6.496, 3.024, 19.259], [10.173, 9.601, 16.669], [0.353, 1.234, 23.532], [4.848, 7.207, 15.027], [9.526, 9.59, 18.57], [2.103, 2.528, 23.157], [0.898, 2.448, 18.982], [7.352, 8.925, 23.582], [0.35, 8.926, 23.582], [0.296, -0.082, 19.888], [8.238, 8.126, 19.178], [6.424, 8.843, 18.556], [2.102, 7.779, 23.158], [3.854, 8.924, 23.581], [0.354, 3.677, 23.584], [6.872, 7.653, 16.478], [7.354, 1.234, 23.531], [3.809, 5.029, 19.934], [3.852, 1.232, 23.526], [2.103, 4.001, 21.768], [9.103, 1.28, 21.574], [5.604, 7.777, 23.154], [9.102, 7.778, 23.154], [7.899, 5.256, 14.715], [0.766, 2.434, 16.469], [8.442, 3.181, 14.08], [9.267, 1.398, 17.626], [8.498, 0.635, 16.103], [9.836, 1.122, 14.914], [0.156, 9.459, 14.379], [5.86, 5.477, 13.749], [5.717, 6.952, 18.797], [2.236, 10.16, 17.76], [6.439, 8.511, 14.906], [2.878, 1.741, 15.737], [6.556, 3.497, 12.75], [5.25, 9.891, 14.868], [0.194, 7.888, 18.586], [8.014, 9.621, 14.857], [2.354, 4.038, 17.311], [8.996, 2.837, 19.574], [2.623, 6.211, 14.541], [4.099, 4.502, 14.99]]}, "run_times": ["melt and quench of 2 cells with the learned potential PET-MAD, 64 runs (164 atoms): 2,000 to 4,723 s each on 4 vCPUs (AMD EPYC, Intel Xeon).", "r²SCAN relaxation, 128 runs (164 atoms): 108 to 701 s each on 16 vCPUs (AMD EPYC, Intel Xeon).", "HSE06 single point, 4 runs (164 atoms): 412 to 460 s each on 16 vCPUs (AMD EPYC)."]}